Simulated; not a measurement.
{"material": "amorphous SiO₂/largely crystalline HfO₂ with an oxide layer of 50% Li and 50% Nb", "family": "dipole layers between amorphous silica and largely crystalline hafnia", "design": {"dopant": "Li", "codopant": "Nb", "share": 50}, "added_cations_1e14_per_cm2": {"Li": 3.63, "Nb": 3.63}, "method": "Learned potentials made this structure. NEP89 quenched the two films, and PET-MAD relaxed them, and then, with every mass set to 25 u, melted the middle of the stack at 5000 K, held it at 3200 K for 4.5 ps, cooled it to 1400 K in 9 ps and then to 100 K, and relaxed it. r²SCAN at 500 eV (PAW, Γ point, dipole correction) then relaxed it for up to 12 steps, towards 0.12 eV/Å. Atoms tagged 0 stayed where the potentials put them, and those tagged 2 moved as one body. The undoped stacks' and crystalline oxides' values were calculated beforehand in the DFT code, with the same PAW files. A threshold shift is the vacuum step of a blank, which is the same stack with a layer of HfO₂, less this stack's.", "check_against_measurements": "This method missed its check: for six elements, differences between mean shifts were 0.32 V off, where 0.25 was allowed and predicting no change gives 0.44. That supports a large change's direction, and not its size. The other quantities are unchecked. No measured shift was compared for Li. No measured shift was compared for Nb.", "limits": "There is no silicon channel, gate metal or fixed charge, and the layer was put at the interface by hand. The potentials have no explicit long-range electrostatics. PET-MAD's energies favour large dipoles more than r²SCAN's do, so it probably exaggerates differences between layers. The slab's free faces can set its gap. The melt's height is fixed by an assumed volume for each oxide, which the added thickness mostly repeats.", "note": "This is one small glass. Its step scatters from glass to glass by 0.6 to 1.2 V, depending on the layer, so only the mean of many is a prediction. A state's shares are as the DFT code divides it among the atoms, and another division would give other shares.", "zero_of_the_shifts": "The blank only adds HfO₂ to HfO₂, which should shift nothing, yet its vacuum step lies 0.26 ± 0.05 V from that of the stack with no layer, for an unknown cause. So the zero of these shifts is unsure by about that much, and those from the blank were mostly more negative than the measured ones.", "threshold_shift_of_all_cells_V": {"mean": -0.575, "standard_error": 0.079, "cells": 125, "mean_from_the_stack_with_no_layer": -0.315}, "r2SCAN": {"vacuum_step_hafnia_less_silica_eV": -1.806, "slab_gap_eV": 3.092, "highest_filled_state_shares": {"O": 0.93, "Si": 0.04, "Hf": 0.0, "Li": 0.03, "Nb": 0.0}, "lowest_empty_state_shares": {"O": 0.31, "Si": 0.01, "Hf": 0.08, "Li": 0.0, "Nb": 0.59}, "threshold_shift_V": 1.072, "largest_force_left_eV_per_angstrom": 0.109, "dopants": {"Li": {"effective_coordination_number": 2.54, "oxygen_bond_angstrom": 1.9, "share_of_its_oxygens_on_Si": 0.5, "share_of_its_oxygens_on_Hf": 0.62}, "Nb": {"effective_coordination_number": 4.12, "oxygen_bond_angstrom": 1.893, "share_of_its_oxygens_on_Si": 0.21, "share_of_its_oxygens_on_Hf": 0.74}}, "Si_O_Si_bridges": 42, "oxygens_on_one_Si": 12, "O_O_bonds": 0}, "structure_from_the_learned_potentials": {"cell_angstrom": [10.5, 10.5, 29.0], "elements": "O O Si O O O O O O O Si O O O Si Si O O Si Si O O Si Si O O Si O Si Si O Si Si Si Si Si O Si Si O Si O Si O O O O O Si O O O O O O Si O O O O O O O Si O O Si O O O O O O Hf Hf Hf O O O Hf O O O O O Hf O O O Hf Hf Hf O O O Hf O O O O O Hf O O O O O O O Hf O O O O Hf O Hf O O Hf Hf O O O Hf O O O O O Hf O Hf Hf Hf Hf O Hf O O O Hf O Hf Li O O O O Nb Li O Nb O Nb O O O O Li Nb Li O O", "tags": "10100010110100101111011010000011100011111111101011110000100000100001011122112221211122111112122221211212212122121111121221112222222111121112222111111111111111111111", "positions_angstrom": [[8.658, 8.64, 10.279], [10.096, 2.97, 6.267], [3.866, 5.419, 15.739], [10.276, 7.886, 8.391], [8.275, 9.634, 7.747], [0.673, 5.413, 7.509], [8.162, 4.79, 10.645], [6.567, 9.819, 5.602], [1.089, 6.423, 9.993], [1.062, 10.007, 9.82], [7.968, 6.648, 6.616], [3.738, 2.173, 11.272], [10.433, 0.871, 7.812], [6.603, 4.826, 8.608], [5.003, 8.169, 16.835], [10.237, 1.318, 6.257], [0.297, 5.483, 18.322], [8.072, 2.422, 13.121], [7.876, 1.56, 11.78], [1.517, 5.145, 10.94], [8.426, 7.992, 5.76], [7.283, 0.614, 14.972], [5.173, 2.7, 11.869], [3.906, 7.888, 8.166], [4.262, 8.303, 9.703], [9.047, 0.356, 5.633], [1.273, 0.52, 8.643], [5.052, 3.951, 6.787], [8.095, 9.594, 6.134], [8.754, 8.41, 8.699], [5.627, 4.052, 11.059], [5.142, 7.77, 10.963], [3.107, 2.702, 9.876], [2.573, 0.771, 6.103], [4.541, 2.48, 7.238], [5.128, 10.182, 6.267], [3.499, 8.902, 17.087], [8.238, 1.894, 14.655], [7.808, 9.004, 11.632], [7.016, 5.983, 14.776], [6.603, 5.029, 10.228], [8.305, 7.942, 12.746], [3.068, 6.773, 13.208], [2.65, 4.268, 10.176], [9.79, 1.492, 14.726], [2.347, 10.496, 7.539], [6.302, 1.594, 11.43], [4.578, 6.407, 8.017], [9.348, 3.731, 10.272], [0.176, 4.217, 11.12], [6.107, 6.524, 10.605], [8.867, 2.239, 10.692], [7.896, 7.128, 8.185], [5.435, 1.147, 6.949], [3.135, 2.264, 6.441], [9.962, 4.317, 7.23], [8.266, 10.5, 12.003], [4.354, 2.448, 8.844], [2.32, 7.533, 7.928], [6.473, 6.124, 6.259], [8.878, 5.3, 6.506], [1.109, 0.936, 5.422], [6.203, 8.925, 11.438], [0.96, 6.769, 8.403], [9.624, 3.639, 8.676], [4.681, 8.892, 7.153], [5.628, 5.337, 7.41], [1.819, 1.957, 9.287], [3.78, 10.468, 5.343], [2.535, 1.904, 16.337], [7.785, 3.138, 15.577], [4.109, 7.465, 12.165], [5.809, 5.66, 21.646], [7.064, 2.158, 23.227], [8.83, 1.971, 19.032], [6.851, 4.644, 16.262], [8.532, 5.662, 21.832], [5.81, 2.158, 21.645], [5.772, 0.409, 23.602], [3.443, 9.165, 19.258], [5.77, 7.415, 23.602], [0.318, 3.465, 15.886], [6.346, 10.41, 17.892], [8.989, 1.061, 17.238], [0.517, 3.91, 23.594], [9.648, 7.41, 22.12], [7.296, 0.865, 19.991], [9.984, 7.243, 19.976], [8.666, 8.428, 15.598], [2.011, 2.183, 19.593], [6.888, 9.398, 19.55], [7.066, 9.157, 23.227], [5.493, 8.127, 18.408], [3.284, 2.161, 21.842], [5.812, 9.155, 21.644], [9.646, 3.91, 22.119], [0.518, 0.41, 23.594], [7.303, 7.096, 19.894], [8.534, 9.159, 21.834], [3.85, 2.099, 18.77], [8.603, 9.108, 18.472], [4.396, 7.413, 22.132], [9.978, 5.962, 14.422], [8.213, 7.408, 23.65], [2.958, 3.91, 23.654], [4.06, 7.266, 20.102], [5.77, 3.912, 23.602], [2.173, 4.155, 19.897], [8.211, 3.91, 23.646], [1.809, 9.159, 23.227], [0.818, 9.908, 17.398], [0.516, 7.41, 23.594], [1.811, 7.939, 19.206], [9.041, 3.966, 19.814], [8.75, 5.79, 18.917], [6.89, 2.692, 18.308], [0.143, 9.276, 19.22], [0.56, 5.654, 21.638], [4.807, 4.089, 15.943], [1.81, 5.658, 23.226], [7.065, 5.66, 23.227], [9.814, 0.438, 20.043], [6.761, 5.258, 18.192], [5.973, 8.857, 15.793], [9.647, 0.411, 22.121], [3.282, 9.163, 21.841], [2.957, 0.411, 23.657], [3.282, 5.662, 21.84], [0.556, 2.158, 21.64], [8.213, 0.409, 23.649], [4.398, 0.411, 22.133], [5.122, 3.967, 20.038], [0.534, 1.475, 16.376], [7.762, 9.994, 16.614], [1.436, 5.998, 19.786], [4.398, 3.913, 22.13], [2.47, 7.922, 14.208], [0.334, 5.354, 16.26], [1.995, 5.881, 12.315], [0.559, 9.155, 21.639], [8.53, 2.159, 21.833], [1.811, 2.16, 23.226], [2.956, 7.41, 23.655], [5.648, 6.041, 19.592], [5.612, 10.239, 14.516], [3.946, 0.521, 14.363], [5.008, 2.908, 13.443], [1.182, 10.31, 14.942], [4.737, 6.58, 16.535], [3.574, 2.245, 14.758], [2.191, 0.446, 13.411], [3.862, 5.723, 14.141], [1.765, 8.859, 15.881], [2.388, 5.353, 16.307], [5.594, 2.105, 19.469], [0.454, 2.214, 18.406], [4.756, 0.104, 20.034], [2.039, 0.037, 19.661], [8.774, 5.596, 16.87], [0.438, 8.546, 10.47], [8.5, 7.046, 14.437], [0.329, 3.011, 13.956], [2.131, 2.445, 13.704], [0.668, 7.508, 16.273]]}, "structure_after_r2SCAN": {"cell_angstrom": [10.5, 10.5, 29.0], "elements": "O O Si O O O O O O O Si O O O Si Si O O Si Si O O Si Si O O Si O Si Si O Si Si Si Si Si O Si Si O Si O Si O O O O O Si O O O O O O Si O O O O O O O Si O O Si O O O O O O Hf Hf Hf O O O Hf O O O O O Hf O O O Hf Hf Hf O O O Hf O O O O O Hf O O O O O O O Hf O O O O Hf O Hf O O Hf Hf O O O Hf O O O O O Hf O Hf Hf Hf Hf O Hf O O O Hf O Hf Li O O O O Nb Li O Nb O Nb O O O O Li Nb Li O O", "tags": "10100010110100101111011010000011100011111111101011110000100000100001011122112221211122111112122221211212212122121111121221112222222111121112222111111111111111111111", "positions_angstrom": [[8.663, 8.631, 10.272], [10.096, 2.97, 6.267], [3.975, 5.232, 15.619], [10.276, 7.886, 8.391], [8.275, 9.634, 7.747], [0.673, 5.413, 7.509], [8.163, 4.745, 10.652], [6.567, 9.819, 5.602], [1.08, 6.412, 9.992], [1.067, 10.011, 9.825], [7.968, 6.648, 6.616], [3.737, 2.175, 11.244], [10.433, 0.871, 7.812], [6.603, 4.826, 8.608], [5.125, 7.974, 16.707], [10.237, 1.318, 6.257], [0.41, 5.261, 18.152], [8.055, 2.361, 13.068], [7.88, 1.521, 11.711], [1.519, 5.116, 10.906], [8.426, 7.992, 5.76], [7.366, 0.446, 14.867], [5.193, 2.663, 11.81], [3.906, 7.888, 8.166], [4.286, 8.311, 9.693], [9.047, 0.356, 5.633], [1.273, 0.52, 8.643], [5.052, 3.951, 6.787], [8.095, 9.594, 6.134], [8.754, 8.41, 8.699], [5.616, 4.065, 11.071], [5.172, 7.749, 10.931], [3.1, 2.699, 9.853], [2.573, 0.771, 6.103], [4.541, 2.48, 7.238], [5.128, 10.182, 6.267], [3.637, 8.719, 16.966], [8.307, 1.735, 14.549], [7.818, 8.966, 11.632], [7.093, 5.795, 14.637], [6.612, 5.014, 10.225], [8.333, 7.877, 12.71], [3.157, 6.636, 13.15], [2.648, 4.266, 10.115], [9.861, 1.338, 14.552], [2.347, 10.496, 7.539], [6.325, 1.594, 11.294], [4.578, 6.407, 8.017], [9.355, 3.701, 10.266], [0.186, 4.186, 11.108], [6.156, 6.526, 10.564], [8.908, 2.195, 10.659], [7.896, 7.128, 8.185], [5.435, 1.147, 6.949], [3.135, 2.264, 6.441], [9.962, 4.317, 7.23], [8.257, 10.468, 11.984], [4.354, 2.448, 8.844], [2.32, 7.533, 7.928], [6.473, 6.124, 6.259], [8.878, 5.3, 6.506], [1.109, 0.936, 5.422], [6.21, 8.902, 11.451], [0.96, 6.769, 8.403], [9.624, 3.639, 8.676], [4.681, 8.892, 7.153], [5.628, 5.337, 7.41], [1.811, 1.959, 9.271], [3.78, 10.468, 5.343], [2.619, 1.715, 16.281], [7.898, 2.939, 15.541], [4.145, 7.376, 12.106], [5.971, 5.429, 21.484], [7.226, 1.927, 23.066], [8.975, 1.749, 18.892], [6.946, 4.465, 16.12], [8.694, 5.431, 21.671], [5.972, 1.928, 21.484], [5.934, 0.178, 23.441], [3.578, 8.953, 19.119], [5.932, 7.184, 23.44], [0.414, 3.3, 15.715], [6.458, 10.219, 17.773], [9.111, 0.856, 17.095], [0.679, 3.68, 23.432], [9.81, 7.179, 21.959], [7.452, 0.627, 19.865], [10.124, 7.013, 19.82], [8.783, 8.232, 15.532], [2.151, 1.964, 19.403], [7.022, 9.177, 19.417], [7.228, 8.926, 23.066], [5.658, 7.911, 18.261], [3.446, 1.93, 21.68], [5.974, 8.924, 21.482], [9.809, 3.679, 21.958], [0.68, 0.179, 23.433], [7.434, 6.863, 19.76], [8.696, 8.928, 21.672], [4.013, 1.856, 18.608], [8.73, 8.901, 18.335], [4.558, 7.182, 21.97], [10.062, 5.828, 14.257], [8.376, 7.178, 23.489], [3.121, 3.68, 23.492], [4.212, 7.04, 19.944], [5.933, 3.682, 23.441], [2.31, 3.936, 19.722], [8.373, 3.679, 23.484], [1.971, 8.928, 23.066], [0.957, 9.742, 17.298], [0.679, 7.179, 23.433], [1.955, 7.721, 19.053], [9.185, 3.753, 19.662], [8.88, 5.58, 18.756], [7.044, 2.466, 18.182], [0.272, 9.054, 19.071], [0.722, 5.423, 21.476], [4.901, 3.901, 15.845], [1.972, 5.427, 23.064], [7.228, 5.429, 23.065], [9.973, 0.214, 19.891], [6.913, 5.02, 18.06], [6.091, 8.648, 15.651], [9.809, 0.18, 21.96], [3.444, 8.932, 21.68], [3.12, 0.18, 23.495], [3.444, 5.431, 21.678], [0.719, 1.927, 21.478], [8.375, 0.178, 23.487], [4.56, 0.18, 21.971], [5.254, 3.735, 19.89], [0.616, 1.305, 16.208], [7.863, 9.809, 16.483], [1.561, 5.773, 19.603], [4.56, 3.682, 21.969], [2.59, 7.764, 14.171], [0.433, 5.19, 16.082], [2.039, 5.784, 12.291], [0.721, 8.925, 21.478], [8.692, 1.928, 21.672], [1.973, 1.929, 23.064], [3.118, 7.18, 23.493], [5.783, 5.811, 19.436], [5.709, 10.042, 14.392], [4.018, 0.313, 14.299], [5.06, 2.755, 13.398], [1.233, 10.119, 14.826], [4.842, 6.382, 16.434], [3.645, 2.04, 14.688], [2.268, 0.245, 13.293], [3.986, 5.564, 14.027], [1.86, 8.701, 15.792], [2.488, 5.166, 16.163], [5.745, 1.86, 19.315], [0.566, 2.017, 18.255], [4.912, -0.131, 19.891], [2.195, -0.169, 19.531], [8.88, 5.443, 16.7], [0.418, 8.541, 10.439], [8.57, 6.885, 14.341], [0.397, 2.836, 13.797], [2.194, 2.21, 13.643], [0.776, 7.337, 16.178]]}, "run_times": ["melt and quench of 2 cells with the learned potential PET-MAD, 64 runs (164 atoms): 2,127 to 5,883 s each on 4 vCPUs (AMD EPYC, Intel Xeon).", "r²SCAN relaxation, 125 runs (164 atoms): 100 to 627 s each on 16 vCPUs (AMD EPYC, Intel Xeon).", "HSE06 single point, 4 runs (164 atoms): 667 to 823 s each on 16 vCPUs (AMD EPYC, Intel Xeon)."]}